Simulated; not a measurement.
{"material": "amorphous Al₀.₈Nb₀.₂O₁.₇ on Si", "family": "amorphous insulators on silicon, germanium and other cubic channels", "design": {"channel": "Si", "host": "Al", "guest": "Nb", "share": 0.2, "nitrogen": 0}, "what": "one periodic stack of amorphous Al₀.₈Nb₀.₂O₁.₇ and Si(001), with two interfaces", "formula": "Al40Nb10O101Si88", "method": "A stack is periodic, with two abrupt interfaces on Si(001), and has no native oxide, interlayer, hydrogen or fixed charge. The insulator has just enough extra anions to take the electrons of the faces' cut bonds. The insulator was melted and quenched between the faces by the learned potential PET-MAD, with every mass set to 25 u, under restraints that keep the channel whole, its back bonds free of anions, the anions apart and the film unpolarised. Then r²SCAN relaxed it for up to about eight steps at one k-point, with the channel's inner planes held, and lined up the two sides by the potentials at their atoms. The insulator's edges are medians over 6 cells of the glass alone, which PET-MAD quenched and r²SCAN relaxed. They are from PBE0 with 1/ε∞ of exact exchange, in one snapshot of PET-MAD's zero-point and 300 K vibrations. The channel's edges are HSE06's at r²SCAN's lattice, with the valence edge raised as spin–orbit coupling raises r²SCAN's. The code is our DFT code, but for the channel's lattice and spin–orbit shift and the glass's ε∞, which are VASP's.", "check_against_measurements": {"summary": "This method failed its check, against internal photoemission from one group on 12 channels and photoemission from seven groups on silicon. Between channels, a change in the insulator's conduction edge over the channel's valence edge was 0.68 eV off (root mean square), where 0.5 was allowed and predicting no change gives 0.70. A change of insulator was 0.69 eV off for electrons, against 0.64, and 0.87 for holes, against 0.92. Without silica, both were about twice as far off as predicting no change. Against internal photoemission, the conduction edges of insulators other than silica lay 0.5 eV too low on silicon, on average, and 0.5 eV too high on germanium. Barriers for holes were 0.7 eV too high on average, and Al₂O₃'s and HfO₂'s on silicon 0.9 to 2.3 eV too high. Nine of the alloy channels weren't compared, SiGe among them. The channel's gap, which the barrier for electrons subtracts, is unchecked, as are the density, the permittivity and the bonds.", "properties": {}}, "caveats": ["The potential feels no long-range field, and it sets where the ions near the interface end up, and so the interface's dipole. Melting eight pairs again in r²SCAN moved their mean barriers by up to 0.7 eV, and the standard errors leave that out.", "A stack has a gap if r²SCAN gives it over 0.3 eV at its one k-point. The others are averaged in, and the mean is unsound if they are the majority.", "By our own rule, a cell is partly crystallised if its cations' strongest Bragg peak is over half a perfect crystal's. Glassy ones have 0.15 to 0.4 of it, and some lie between.", "The hybrid's gaps of these glasses can miss those of real films by about 2 eV either way. Silica's is 9.9 eV against a measured 8.9 (Afanas'ev and Stesmans, 2000)."], "why_null": "On silicon, melts by this potential put the conduction edges of Al₂O₃, AlN and ZrO₂ 0.9 to 1.7 eV below those from internal photoemission, so such melts' barriers are left null where the cations are mostly Al or mostly Zr.", "against_photoemission": "This very pair wasn't compared. In the check's Al₂O₃ on Si, the insulator's conduction edge over the channel's valence edge is 1.37 eV below the median of 4 series of measurements (whose values span 0.6 eV), and the barrier for holes is 1.87 eV above the median of 6 series of measurements (whose values span 1.0 eV). This design may miss by another amount.", "this_stack": {"electron_barrier_ev": null, "hole_barrier_ev": null, "r2scan_gap_at_one_k_point_ev": 0.011}, "mean_of_all_stacks": {"electron_barrier_ev": null, "hole_barrier_ev": null, "percent_with_a_gap": 10.0}, "partly_crystallised": false, "strongest_bragg_peak_of_the_cations": 0.3, "mean_atom_of_the_channel_faces": {"bonds_to_insulator_anions": 2.062, "bonds_to_insulator_cations": 0.0, "bonds_along_the_face": 0.0, "share_with_under_four_bonds": 0.0}, "largest_force_left_ev_angstrom": 0.097, "quench_ps": 13.8, "structure_from_learned_potential": {"lattice_angstrom": [[10.88, 0.0, 0.0], [0.0, 10.88, 0.0], [0.0, 0.0, 32.599]], "sites_fractional": [["Si", 0.9804, 0.9765, 0.4194], ["Si", 0.2666, 0.2727, 0.4152], ["Si", 0.0274, 0.5323, 0.4146], ["Si", 0.2474, 0.7331, 0.4165], ["Si", 0.5062, 0.0453, 0.4225], ["Si", 0.7351, 0.2266, 0.4106], ["Si", 0.4888, 0.4734, 0.416], ["Si", 0.7725, 0.7745, 0.4116], ["Si", 0.1207, 0.3759, 0.3759], ["Si", 0.3739, 0.1328, 0.3737], ["Si", 0.1316, 0.8779, 0.3779], ["Si", 0.3861, 0.6243, 0.3757], ["Si", 0.6283, 0.3727, 0.3727], ["Si", 0.8771, 0.1133, 0.3736], ["Si", 0.6143, 0.8857, 0.3799], ["Si", 0.8799, 0.6305, 0.3725], ["Si", 0.9984, 0.2481, 0.3344], ["Si", 0.2504, 0.0017, 0.3344], ["Si", 0.0078, 0.7559, 0.3332], ["Si", 0.252, 0.5008, 0.3345], ["Si", 0.5004, 0.252, 0.3319], ["Si", 0.7448, 0.996, 0.3337], ["Si", 0.5041, 0.7542, 0.3349], ["Si", 0.7522, 0.5022, 0.3334], ["Si", 0.125, 0.125, 0.292], ["Si", 0.375, 0.375, 0.292], ["Si", 0.125, 0.625, 0.292], ["Si", 0.375, 0.875, 0.292], ["Si", 0.625, 0.125, 0.292], ["Si", 0.875, 0.375, 0.292], ["Si", 0.625, 0.625, 0.292], ["Si", 0.875, 0.875, 0.292], ["Si", 0.0, 0.0, 0.2503], ["Si", 0.25, 0.25, 0.2503], ["Si", 0.0, 0.5, 0.2503], ["Si", 0.25, 0.75, 0.2503], ["Si", 0.5, 0.0, 0.2503], ["Si", 0.75, 0.25, 0.2503], ["Si", 0.5, 0.5, 0.2503], ["Si", 0.75, 0.75, 0.2503], ["Si", 0.125, 0.375, 0.2086], ["Si", 0.375, 0.125, 0.2086], ["Si", 0.125, 0.875, 0.2086], ["Si", 0.375, 0.625, 0.2086], ["Si", 0.625, 0.375, 0.2086], ["Si", 0.875, 0.125, 0.2086], ["Si", 0.625, 0.875, 0.2086], ["Si", 0.875, 0.625, 0.2086], ["Si", 0.0, 0.25, 0.1669], ["Si", 0.25, 0.0, 0.1669], ["Si", 0.0, 0.75, 0.1669], ["Si", 0.25, 0.5, 0.1669], ["Si", 0.5, 0.25, 0.1669], ["Si", 0.75, 0.0, 0.1669], ["Si", 0.5, 0.75, 0.1669], ["Si", 0.75, 0.5, 0.1669], ["Si", 0.125, 0.125, 0.1252], ["Si", 0.375, 0.375, 0.1252], ["Si", 0.125, 0.625, 0.1252], ["Si", 0.375, 0.875, 0.1252], ["Si", 0.625, 0.125, 0.1252], ["Si", 0.875, 0.375, 0.1252], ["Si", 0.625, 0.625, 0.1252], ["Si", 0.875, 0.875, 0.1252], ["Si", 0.9978, 0.0036, 0.0832], ["Si", 0.2533, 0.2449, 0.0836], ["Si", 0.0002, 0.4981, 0.0817], ["Si", 0.2534, 0.7474, 0.0815], ["Si", 0.5025, 0.9974, 0.0825], ["Si", 0.7507, 0.2519, 0.0804], ["Si", 0.5028, 0.4992, 0.0813], ["Si", 0.7588, 0.7414, 0.086], ["Si", 0.1275, 0.3671, 0.0419], ["Si", 0.3762, 0.1203, 0.0396], ["Si", 0.1193, 0.8728, 0.0429], ["Si", 0.3794, 0.6231, 0.0372], ["Si", 0.634, 0.3832, 0.0366], ["Si", 0.8816, 0.1306, 0.0377], ["Si", 0.637, 0.8659, 0.0463], ["Si", 0.8723, 0.6217, 0.0403], ["Si", 0.037, 0.2262, 0.9938], ["Si", 0.228, 0.007, 0.0008], ["Si", 0.9752, 0.7737, 0.9993], ["Si", 0.2579, 0.4785, 0.999], ["Si", 0.4705, 0.2788, 0.0003], ["Si", 0.77, 0.9781, 0.0034], ["Si", 0.5443, 0.7246, 0.001], ["Si", 0.752, 0.5188, 0.9832], ["O", 0.8728, 0.8787, 0.9865], ["Al", 0.2289, 0.237, 0.8305], ["O", 0.436, 0.3136, 0.7344], ["O", 0.4701, 0.5424, 0.7199], ["O", 0.4784, 0.9532, 0.9025], ["O", 0.9101, 0.1558, 0.728], ["O", 0.1927, 0.8891, 0.8803], ["Nb", 0.5801, 0.3362, 0.9137], ["O", 0.8798, 0.8003, 0.6746], ["O", 0.134, 0.7071, 0.7006], ["Nb", 0.9037, 0.9644, 0.7018], ["Al", 0.7191, 0.4307, 0.6541], ["Al", 0.301, 0.749, 0.8086], ["O", 0.1693, 0.1478, 0.6875], ["Al", 0.445, 0.5939, 0.865], ["O", 0.5738, 0.0037, 0.8312], ["Al", 0.7989, 0.6707, 0.6439], ["Al", 0.8177, 0.2831, 0.4988], ["Al", 0.3794, 0.4502, 0.7661], ["O", 0.0427, 0.5286, 0.8886], ["O", 0.575, 0.3587, 0.6583], ["O", 0.6478, 0.6316, 0.9797], ["O", 0.9566, 0.6481, 0.6246], ["Al", 0.7982, 0.5598, 0.7369], ["Al", 0.2829, 0.7083, 0.5107], ["O", 0.0813, 0.2111, 0.7941], ["O", 0.0452, 0.4084, 0.6406], ["O", 0.4817, 0.4498, 0.8862], ["O", 0.4623, 0.0401, 0.7608], ["O", 0.2749, 0.3522, 0.7963], ["O", 0.3982, 0.8503, 0.8405], ["O", 0.3104, 0.4129, 0.6674], ["O", 0.0332, 0.7221, 0.957], ["Al", 0.2822, 0.1307, 0.5769], ["O", 0.401, 0.3019, 0.4962], ["O", 0.7604, 0.8267, 0.8261], ["Al", 0.3951, 0.8975, 0.7412], ["O", 0.7971, 0.0411, 0.6644], ["O", 0.8302, 0.9222, 0.7501], ["O", 0.1207, 0.6993, 0.5178], ["Al", 0.9562, 0.1865, 0.8312], ["Al", 0.5732, 0.224, 0.555], ["O", 0.6823, 0.2246, 0.5177], ["O", 0.7922, 0.4973, 0.6125], ["O", 0.135, 0.1142, 0.9834], ["O", 0.9685, 0.2425, 0.5093], ["Nb", 0.9945, 0.59, 0.5146], ["O", 0.4083, 0.7454, 0.7674], ["O", 0.009, 0.4849, 0.558], ["O", 0.6221, 0.8867, 0.5462], ["Al", 0.5978, 0.9189, 0.9387], ["O", 0.685, 0.4247, 0.9448], ["O", 0.6526, 0.1799, 0.7182], ["Al", 0.8211, 0.7971, 0.8799], ["Nb", 0.0631, 0.7598, 0.654], ["O", 0.3698, 0.3827, 0.423], ["Al", 0.031, 0.5675, 0.9427], ["Nb", 0.5628, 0.7676, 0.5734], ["O", 0.0106, 0.2825, 0.9484], ["Al", 0.211, 0.0106, 0.6634], ["O", 0.2252, 0.2373, 0.6128], ["O", 0.4997, 0.8183, 0.9647], ["O", 0.5715, 0.6858, 0.8459], ["O", 0.4305, 0.0448, 0.4651], ["Al", 0.4058, 0.0057, 0.8149], ["Al", 0.4572, 0.409, 0.69], ["O", 0.9268, 0.9013, 0.8931], ["O", 0.0344, 0.0341, 0.4606], ["O", 0.9504, 0.593, 0.7441], ["O", 0.3278, 0.93, 0.6905], ["O", 0.6086, 0.2425, 0.7957], ["O", 0.2737, 0.9277, 0.9606], ["O", 0.1437, 0.748, 0.7857], ["O", 0.2657, 0.9979, 0.6102], ["O", 0.4492, 0.8229, 0.6207], ["Al", 0.3513, 0.1455, 0.4979], ["O", 0.137, 0.6317, 0.4214], ["Al", 0.9134, 0.4937, 0.85], ["O", 0.5209, 0.3824, 0.562], ["O", 0.4286, 0.1389, 0.5518], ["O", 0.7514, 0.4011, 0.748], ["O", 0.0542, 0.4814, 0.8124], ["O", 0.6583, 0.2298, 0.8775], ["Al", 0.7924, 0.2639, 0.7218], ["O", 0.3233, 0.5525, 0.519], ["O", 0.8824, 0.5208, 0.958], ["O", 0.2096, 0.1161, 0.5278], ["Al", 0.1667, 0.4977, 0.8537], ["O", 0.0664, 0.9934, 0.7372], ["O", 0.9903, 0.5104, 0.4634], ["O", 0.7467, 0.5699, 0.6845], ["O", 0.8773, 0.8682, 0.4302], ["O", 0.2239, 0.5246, 0.7522], ["O", 0.5057, 0.4812, 0.7985], ["O", 0.6843, 0.6494, 0.7647], ["O", 0.9277, 0.324, 0.86], ["Al", 0.6612, 0.1386, 0.834], ["O", 0.8447, 0.6462, 0.8614], ["O", 0.011, 0.9496, 0.817], ["Nb", 0.1746, 0.3177, 0.6609], ["Al", 0.5652, 0.8554, 0.8578], ["Al", 0.6469, 0.4048, 0.7937], ["Al", 0.526, 0.1863, 0.7513], ["Al", 0.0467, 0.2828, 0.8976], ["O", 0.5284, 0.8196, 0.7098], ["O", 0.3642, 0.7898, 0.5493], ["Al", 0.3059, 0.8451, 0.5954], ["O", 0.3302, 0.1237, 0.8377], ["O", 0.1828, 0.3381, 0.8711], ["O", 0.7837, 0.4532, 0.5058], ["O", 0.627, 0.1334, 0.427], ["O", 0.8104, 0.2945, 0.4454], ["Nb", 0.7085, 0.5983, 0.4974], ["O", 0.7994, 0.2979, 0.6691], ["Al", 0.0535, 0.9637, 0.8726], ["O", 0.8188, 0.1002, 0.8199], ["O", 0.5114, 0.2325, 0.9533], ["O", 0.2779, 0.9331, 0.7815], ["O", 0.294, 0.6002, 0.8381], ["Al", 0.5343, 0.6779, 0.7403], ["Nb", 0.6637, 0.1571, 0.6545], ["Al", 0.8483, 0.9428, 0.8036], ["O", 0.5482, 0.5012, 0.464], ["O", 0.7582, 0.4841, 0.8229], ["O", 0.0513, 0.1296, 0.8726], ["O", 0.1751, 0.5141, 0.9597], ["O", 0.7128, 0.6879, 0.4483], ["O", 0.3806, 0.6937, 0.9048], ["O", 0.3038, 0.762, 0.4613], ["Al", 0.1196, 0.909, 0.7794], ["O", 0.1855, 0.759, 0.6149], ["O", 0.3669, 0.3805, 0.9853], ["Al", 0.1036, 0.6342, 0.7487], ["O", 0.6771, 0.8404, 0.8995], ["Al", 0.4767, 0.899, 0.6668], ["O", 0.6874, 0.0218, 0.9644], ["Al", 0.7176, 0.6526, 0.8221], ["Al", 0.9515, 0.49, 0.6074], ["Nb", 0.3347, 0.8554, 0.912], ["O", 0.5368, 0.0439, 0.6583], ["Al", 0.087, 0.1557, 0.4911], ["O", 0.5751, 0.6247, 0.5346], ["Al", 0.1332, 0.3972, 0.7719], ["Nb", 0.4549, 0.4467, 0.515], ["O", 0.2192, 0.2082, 0.4581], ["O", 0.6849, 0.7328, 0.6127], ["Al", 0.0714, 0.1664, 0.7359], ["O", 0.8478, 0.6841, 0.5198], ["O", 0.6535, 0.1862, 0.6004], ["O", 0.0625, 0.938, 0.6605], ["O", 0.1005, 0.3261, 0.7241]]}, "structure_after_r2scan": {"lattice_angstrom": [[10.88, 0.0, 0.0], [0.0, 10.88, 0.0], [0.0, 0.0, 32.599]], "sites_fractional": [["Si", 0.978, 0.9767, 0.4203], ["Si", 0.2633, 0.2741, 0.4161], ["Si", 0.0245, 0.5346, 0.4156], ["Si", 0.2447, 0.7325, 0.4178], ["Si", 0.5047, 0.0475, 0.4234], ["Si", 0.7327, 0.227, 0.4118], ["Si", 0.485, 0.4725, 0.4163], ["Si", 0.7711, 0.7771, 0.412], ["Si", 0.1174, 0.3771, 0.3768], ["Si", 0.3716, 0.1337, 0.3747], ["Si", 0.1298, 0.8781, 0.3789], ["Si", 0.3837, 0.6255, 0.3764], ["Si", 0.6265, 0.373, 0.3735], ["Si", 0.8753, 0.1143, 0.3746], ["Si", 0.6122, 0.8874, 0.3808], ["Si", 0.8776, 0.6318, 0.3733], ["Si", 0.9975, 0.2475, 0.3346], ["Si", 0.2498, 0.0011, 0.3348], ["Si", 0.0074, 0.7556, 0.3336], ["Si", 0.2509, 0.5002, 0.3349], ["Si", 0.4994, 0.2514, 0.3324], ["Si", 0.7443, 0.9962, 0.3342], ["Si", 0.5037, 0.7541, 0.3352], ["Si", 0.7516, 0.5019, 0.3337], ["Si", 0.125, 0.125, 0.292], ["Si", 0.375, 0.375, 0.292], ["Si", 0.125, 0.625, 0.292], ["Si", 0.375, 0.875, 0.292], ["Si", 0.625, 0.125, 0.292], ["Si", 0.875, 0.375, 0.292], ["Si", 0.625, 0.625, 0.292], ["Si", 0.875, 0.875, 0.292], ["Si", 0.0, 0.0, 0.2503], ["Si", 0.25, 0.25, 0.2503], ["Si", 0.0, 0.5, 0.2503], ["Si", 0.25, 0.75, 0.2503], ["Si", 0.5, 0.0, 0.2503], ["Si", 0.75, 0.25, 0.2503], ["Si", 0.5, 0.5, 0.2503], ["Si", 0.75, 0.75, 0.2503], ["Si", 0.125, 0.375, 0.2086], ["Si", 0.375, 0.125, 0.2086], ["Si", 0.125, 0.875, 0.2086], ["Si", 0.375, 0.625, 0.2086], ["Si", 0.625, 0.375, 0.2086], ["Si", 0.875, 0.125, 0.2086], ["Si", 0.625, 0.875, 0.2086], ["Si", 0.875, 0.625, 0.2086], ["Si", 0.0, 0.25, 0.1669], ["Si", 0.25, 0.0, 0.1669], ["Si", 0.0, 0.75, 0.1669], ["Si", 0.25, 0.5, 0.1669], ["Si", 0.5, 0.25, 0.1669], ["Si", 0.75, 0.0, 0.1669], ["Si", 0.5, 0.75, 0.1669], ["Si", 0.75, 0.5, 0.1669], ["Si", 0.125, 0.125, 0.1252], ["Si", 0.375, 0.375, 0.1252], ["Si", 0.125, 0.625, 0.1252], ["Si", 0.375, 0.875, 0.1252], ["Si", 0.625, 0.125, 0.1252], ["Si", 0.875, 0.375, 0.1252], ["Si", 0.625, 0.625, 0.1252], ["Si", 0.875, 0.875, 0.1252], ["Si", 0.9957, 0.0039, 0.0837], ["Si", 0.2521, 0.2452, 0.084], ["Si", 0.9987, 0.4986, 0.0827], ["Si", 0.2523, 0.7479, 0.0822], ["Si", 0.5013, 0.9982, 0.0833], ["Si", 0.7497, 0.2523, 0.0809], ["Si", 0.5011, 0.501, 0.0813], ["Si", 0.7566, 0.743, 0.0864], ["Si", 0.1231, 0.3668, 0.0432], ["Si", 0.3739, 0.1185, 0.0403], ["Si", 0.1154, 0.8704, 0.0444], ["Si", 0.3748, 0.6244, 0.0375], ["Si", 0.6308, 0.3816, 0.0373], ["Si", 0.8763, 0.1287, 0.0382], ["Si", 0.633, 0.867, 0.0472], ["Si", 0.8703, 0.6211, 0.0416], ["Si", 0.0317, 0.225, 0.9965], ["Si", 0.2222, 0.0064, 0.0035], ["Si", 0.9718, 0.7713, 0.001], ["Si", 0.2529, 0.4775, 0.0007], ["Si", 0.4663, 0.2784, 0.0023], ["Si", 0.7657, 0.9752, 0.0038], ["Si", 0.5389, 0.7271, 0.0025], ["Si", 0.7426, 0.5162, 0.9859], ["O", 0.8692, 0.8754, 0.9884], ["Al", 0.2162, 0.2318, 0.8315], ["O", 0.4229, 0.3044, 0.7346], ["O", 0.4517, 0.5359, 0.7225], ["O", 0.4576, 0.972, 0.9086], ["O", 0.8997, 0.1481, 0.7271], ["O", 0.1859, 0.8894, 0.8815], ["Nb", 0.5708, 0.3363, 0.915], ["O", 0.8575, 0.7918, 0.6746], ["O", 0.1194, 0.7105, 0.7048], ["Nb", 0.8935, 0.9559, 0.703], ["Al", 0.703, 0.4226, 0.6532], ["Al", 0.2903, 0.7468, 0.812], ["O", 0.163, 0.1446, 0.6893], ["Al", 0.4304, 0.5946, 0.8708], ["O", 0.5632, 0.0001, 0.8341], ["Al", 0.7866, 0.6603, 0.6441], ["Al", 0.8137, 0.2854, 0.4999], ["Al", 0.3675, 0.4422, 0.7672], ["O", 0.0301, 0.5231, 0.8909], ["O", 0.5558, 0.3654, 0.6583], ["O", 0.6423, 0.6331, 0.9821], ["O", 0.9454, 0.641, 0.6274], ["Al", 0.7879, 0.5504, 0.7371], ["Al", 0.2752, 0.706, 0.5115], ["O", 0.0678, 0.205, 0.797], ["O", 0.0275, 0.396, 0.6418], ["O", 0.4651, 0.4485, 0.8904], ["O", 0.4499, 0.0314, 0.7633], ["O", 0.2617, 0.3465, 0.7975], ["O", 0.3977, 0.8448, 0.8441], ["O", 0.2912, 0.411, 0.6702], ["O", 0.0282, 0.7171, 0.9591], ["Al", 0.2752, 0.1266, 0.5783], ["O", 0.3969, 0.301, 0.4978], ["O", 0.738, 0.8214, 0.8281], ["Al", 0.3825, 0.8888, 0.7437], ["O", 0.7851, 0.0267, 0.6615], ["O", 0.8269, 0.9124, 0.7533], ["O", 0.1129, 0.6957, 0.5183], ["Al", 0.9442, 0.1787, 0.8339], ["Al", 0.5662, 0.2248, 0.5557], ["O", 0.6795, 0.227, 0.5198], ["O", 0.7812, 0.4914, 0.613], ["O", 0.1307, 0.1144, 0.9861], ["O", 0.9642, 0.2427, 0.5107], ["Nb", 0.9852, 0.5889, 0.5156], ["O", 0.3996, 0.7387, 0.7712], ["O", 0.0012, 0.486, 0.5593], ["O", 0.6053, 0.8944, 0.5553], ["Al", 0.5849, 0.9243, 0.9388], ["O", 0.6756, 0.4271, 0.9454], ["O", 0.6402, 0.1679, 0.7177], ["Al", 0.8038, 0.7867, 0.8819], ["Nb", 0.0393, 0.7641, 0.6594], ["O", 0.3666, 0.3829, 0.4255], ["Al", 0.023, 0.5624, 0.945], ["Nb", 0.5462, 0.7648, 0.5763], ["O", 0.0029, 0.2802, 0.951], ["Al", 0.1989, 0.0056, 0.6646], ["O", 0.2166, 0.2334, 0.6142], ["O", 0.4936, 0.8222, 0.9669], ["O", 0.5608, 0.6716, 0.8476], ["O", 0.4287, 0.0463, 0.4663], ["Al", 0.3963, 0.9999, 0.8181], ["Al", 0.4407, 0.4055, 0.6909], ["O", 0.9138, 0.8874, 0.8939], ["O", 0.031, 0.0342, 0.4617], ["O", 0.9389, 0.5838, 0.747], ["O", 0.3139, 0.9245, 0.6935], ["O", 0.5995, 0.2313, 0.7951], ["O", 0.2614, 0.9233, 0.9635], ["O", 0.1322, 0.7404, 0.7895], ["O", 0.2589, 0.9949, 0.612], ["O", 0.4302, 0.8095, 0.6238], ["Al", 0.3456, 0.1449, 0.4989], ["O", 0.1357, 0.6305, 0.4247], ["Al", 0.9029, 0.4846, 0.8515], ["O", 0.5183, 0.3858, 0.562], ["O", 0.4209, 0.1406, 0.5533], ["O", 0.7424, 0.3905, 0.7485], ["O", 0.0424, 0.4747, 0.8151], ["O", 0.6465, 0.2318, 0.8775], ["Al", 0.7795, 0.2537, 0.7211], ["O", 0.3188, 0.5513, 0.5203], ["O", 0.8741, 0.5185, 0.9612], ["O", 0.2037, 0.1144, 0.5288], ["Al", 0.1549, 0.4921, 0.8562], ["O", 0.0625, 0.9891, 0.7401], ["O", 0.9822, 0.5104, 0.464], ["O", 0.7365, 0.5592, 0.6853], ["O", 0.8746, 0.8694, 0.4319], ["O", 0.2112, 0.52, 0.7548], ["O", 0.4966, 0.4668, 0.7985], ["O", 0.6723, 0.6374, 0.7661], ["O", 0.9164, 0.3166, 0.8627], ["Al", 0.6502, 0.1349, 0.8353], ["O", 0.8288, 0.6371, 0.862], ["O", 0.9986, 0.9404, 0.8196], ["Nb", 0.1605, 0.311, 0.6619], ["Al", 0.5693, 0.8422, 0.8532], ["Al", 0.6368, 0.3928, 0.7934], ["Al", 0.5136, 0.1766, 0.7509], ["Al", 0.0357, 0.2747, 0.8999], ["O", 0.5133, 0.8104, 0.7121], ["O", 0.3496, 0.7864, 0.5518], ["Al", 0.2876, 0.8372, 0.5981], ["O", 0.318, 0.1192, 0.839], ["O", 0.1706, 0.3311, 0.8729], ["O", 0.7775, 0.4559, 0.507], ["O", 0.6254, 0.135, 0.4294], ["O", 0.8068, 0.2956, 0.4467], ["Nb", 0.7027, 0.6012, 0.4976], ["O", 0.7794, 0.2873, 0.6685], ["Al", 0.0411, 0.9543, 0.8748], ["O", 0.8073, 0.0922, 0.8227], ["O", 0.5072, 0.2319, 0.9552], ["O", 0.2686, 0.92, 0.7867], ["O", 0.2822, 0.5973, 0.8424], ["Al", 0.5205, 0.6693, 0.7422], ["Nb", 0.6564, 0.1377, 0.6543], ["Al", 0.8369, 0.9348, 0.8061], ["O", 0.5443, 0.5022, 0.4642], ["O", 0.7474, 0.4701, 0.824], ["O", 0.0354, 0.1204, 0.8759], ["O", 0.1683, 0.5097, 0.9614], ["O", 0.7097, 0.6928, 0.4493], ["O", 0.374, 0.6969, 0.9093], ["O", 0.3009, 0.7629, 0.4627], ["Al", 0.1085, 0.9015, 0.7818], ["O", 0.1644, 0.7628, 0.6193], ["O", 0.3633, 0.3804, 0.9878], ["Al", 0.0919, 0.6304, 0.751], ["O", 0.6583, 0.8366, 0.9002], ["Al", 0.4607, 0.8892, 0.6688], ["O", 0.685, 0.0186, 0.9644], ["Al", 0.7033, 0.6342, 0.8229], ["Al", 0.9413, 0.4872, 0.6087], ["Nb", 0.3281, 0.8606, 0.9144], ["O", 0.5219, 0.0331, 0.6596], ["Al", 0.0829, 0.1563, 0.4918], ["O", 0.5689, 0.6306, 0.5341], ["Al", 0.1197, 0.393, 0.7734], ["Nb", 0.4508, 0.4472, 0.515], ["O", 0.2155, 0.2096, 0.4593], ["O", 0.6652, 0.7204, 0.615], ["Al", 0.0603, 0.1586, 0.737], ["O", 0.8403, 0.6858, 0.5213], ["O", 0.6407, 0.1819, 0.6015], ["O", 0.0466, 0.9466, 0.6606], ["O", 0.0861, 0.3197, 0.7265]]}, "definitions": "The barrier for holes is the channel's valence edge less the insulator's, and that for electrons is the insulator's conduction edge less the channel's. By our own rule, the glass's valence edge passes over one filled level for every 20 anions, which in oxides usually puts it 0.2 to 0.7 eV under the highest, and with nitrogen can put it further. Its conduction edge passes over up to as many empty levels that are spread over fewer than ten atoms.", "run_times": ["r²SCAN and HSE06 on the channel's crystal in our DFT code (8 atoms): 26 s on 16 vCPUs (Intel Xeon).", "melt, quench and vibrations of the glass with PET-MAD, 6 runs (119 atoms): 934 to 1,156 s each on 4 vCPUs (Intel Xeon).", "r²SCAN relaxation of the glass in our DFT code, 6 runs (119 atoms): 106 to 622 s each on 16 vCPUs (AMD EPYC, Intel Xeon).", "levels of the glass in our DFT code, once with HSE06 and twice with dielectric-dependent PBE0, 6 runs (119 atoms): 239 to 442 s each on 16 vCPUs (AMD EPYC, Intel Xeon).", "melt and quench of the insulator on the channel with PET-MAD, 10 runs (239 atoms): 558 to 2,643 s each on 16 vCPUs (AMD EPYC, Intel Xeon).", "r²SCAN relaxation of the stack in our DFT code, 10 runs (239 atoms): 148 to 268 s each on 16 vCPUs (Intel Xeon)."]}